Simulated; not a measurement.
{"formula": "FeSO4", "space_group": "Pnma", "property": "surface energy and band edges", "of": {"face": "(0 1 1)", "termination": "half a plane of FeO2, with O at 0.96 Å beneath it as cut"}, "method": {"name": "r²SCAN+U (U = 2.5 eV on Fe) on a slab, with HSE06 for the band edges that are marked so", "program": "dft", "known_error": "Magnets with a gap are untested, and on ten faces of other crystals ionisation energies were on average 0.8 eV too low in r²SCAN and 0.4 eV off in HSE06, and up to 1.7 and 1.1 too low. No slab in those tests had a U."}, "notes": ["The slab was started in the crystal's magnetic order, and no other was tried at the face.", "The band edges are the crystal's own, and leave out the face's states in the gap.", "The moments are sizes, for each element's outermost atoms, however deep those lie. Each is within a sphere whose radius is about 0.4 of its atom's shortest bond, so a change in that bond at the face changes the value by that alone.", "The cut leaves half of one plane on each side, and a face that ends in a whole plane can have very different values.", "The cut breaks 13.7 Fe–O (2.02 to 2.29 Å) bonds per nm², for the two new faces together.", "The slab is bare and stoichiometric. A learned potential (PET-OMat) chose its cut and starting positions, from which r²SCAN+U relaxed it, with its middle held. A reconstruction may have been missed.", "The remaining notes are on the crystal's structure and ground state.", "In our tests on oxides, the gap in r²SCAN with a U missed measured ones by 0.5 eV on average, and was about as often too wide as too narrow.", "r²SCAN+U can choose the wrong magnetic order, or give one to a crystal that really has none."], "caution": "Some of these results are doubtful; see the notes after them.", "structure": {"cell": {"a": 8.752, "b": 6.8, "c": 4.808}, "sites": [["Fe", "4a", 0, 0, 0], ["S", "4c", 0.1777, 0.25, 0.4769], ["O", "4c", 0.1217, 0.25, 0.7682], ["O", "4c", 0.3488, 0.25, 0.4685], ["O", "8d", 0.1255, 0.0701, 0.3377]], "relaxed_in": "r²SCAN+U (U = 2.5 eV on Fe)", "starting_structure": "a measured one from the Crystallography Open Database", "slab": {"atoms": 120, "thickness_A": 19.6, "surface_cell": {"a": 8.33, "b": 8.75, "gamma": 90.0}}}, "values": {"surface_energy_J_per_m2": 0.55, "ionisation_energy_eV": 7.16, "electron_affinity_eV": 3.63, "ionisation_energy_hse06_eV": 7.44, "electron_affinity_hse06_eV": 3.19, "gap_at_face_eV": 3.27, "empty_surface_states_below_conduction_bottom_eV": 0.26, "tensile_surface_stress_averaged_over_directions_N_per_m": -0.3, "outer_atoms_move_out_from_slab_middle_A": {"Fe": -0.93, "O": 0.07}, "moment_within_spheres_of_topmost_atoms_μB": {"Fe": 3.36}, "their_moment_within_spheres_in_the_crystal_μB": {"Fe": 3.44}}, "ground_state": {"method": "r²SCAN+U", "program": "dft", "energy_above_hull_meV_per_atom": 0, "magnetic_order": "antiferromagnetic"}, "notes_on_the_results": {"notes": ["Those differ slightly, which adds to the error of any difference between the runs, and can by itself fail a check.", "Relaxing moves Fe atoms by up to 1.3 Å, so the values are of a face that has rearranged, and may no longer end as it was cut.", "In HSE06 the crystal and the slab may have their open shells in different states, so its band edges are less sure.", "In the slab's middle, the orbitals that have a U started from the crystal's own filling. Near its faces they went on from a thinner slab's, which had started from that too. The free atoms were slightly shaken. Some or all of the outer Fe ions ended in another filling than the crystal's. The outer ions' other fillings weren't searched, and one may lie lower."]}, "run_times": {"this_property": ["The learned potential PET-OMat, first guess at the structure, which DFT may not use (24 atoms): 12 s on 4 vCPUs (AMD EPYC).", "The learned potential PET-OMat, screening and relaxations of candidate slabs, 4 runs: from 2.9 min (at most 96 atoms, 1 face) to 12 min (at most 96 atoms, 12 faces) on 16 vCPUs (AMD EPYC), summing to 25 min.", "r²SCAN+U relaxation in a fixed cell, 10 runs (spin-polarised): from 39 s (24 atoms, 45 k-points, 6 steps) to 4.3 min (48 atoms, 12 k-points, cell with vacuum, 9 steps) on 16 vCPUs (AMD EPYC), summing to 21 min.", "r²SCAN+U single point, 15 runs (spin-polarised): from 10 s (24 atoms, 45 k-points) to 2.5 min (120 atoms, 9 k-points, cell with vacuum) on 16 vCPUs (AMD EPYC), summing to 12 min.", "r²SCAN+U single point with band energies, 5 runs (spin-polarised): from 9 s (24 atoms, 45 k-points, bands at 1 k-point) to 6.5 min (120 atoms, 9 k-points, bands at 20 k-points, cell with vacuum) on 16 vCPUs (AMD EPYC), summing to 15 min.", "r²SCAN+U single point with band energies (24 atoms, 24 k-points, bands at 1 k-point, spin-polarised): 20 s on 4 vCPUs (AMD EPYC).", "HSE06 single point (24 atoms, 24 k-points, spin-polarised): 51 s on 16 vCPUs (AMD EPYC).", "HSE06 single point, with its SCF unconverged (72 atoms, 4 k-points, spin-polarised, cell with vacuum): 8.8 min on 32 vCPUs (AMD EPYC).", "HSE06 single point (72 atoms, 4 k-points, spin-polarised, cell with vacuum): 1.7 h on 32 vCPUs (AMD EPYC).", "HSE06 single point, 3 runs (48 atoms, 6 k-points, spin-polarised, cell with vacuum): 45 to 53 min each on 16 vCPUs (AMD EPYC), summing to 2.5 h.", "r²SCAN+U relaxation in a fixed cell, with its SCF unconverged (48 atoms, 8 k-points, spin-polarised, cell with vacuum): 6.8 min on 16 vCPUs (AMD EPYC).", "r²SCAN+U relaxation in a fixed cell (48 atoms, 8 k-points, spin-polarised, cell with vacuum, 9 steps): 24 min on 32 vCPUs (AMD EPYC).", "Together these used 132 vCPU-hours.", "These runs were for 4 cuts of its faces together."]}}